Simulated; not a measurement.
{"formula": "AcNiZn", "space_group": "P-6m2", "property": "plasma frequency and Fermi velocity", "method": {"name": "r²SCAN", "program": "The DFT code and BoltzTraP2 26.3.1", "known_error": "In our tests on 28 metals, its plasma frequencies missed the measured ones by 13% in the median and were mostly too high, most of all in the magnets Fe and FeSn, at 1.7 and 2.6 times the measured."}, "notes": ["BoltzTraP2 interpolated the bands from 243 irreducible k-points. The sums over the Fermi surface are at 300 K, without spin–orbit coupling. The plasma frequency is Drude's, unscreened. All electrons are taken to have one mean free path λ, which isn't calculated. Correlations that make electrons heavier are left out."], "values": {"plasma_frequency_eV": 4.89, "rms_fermi_velocity_1e5_m_per_s": 6.0, "resistivity_times_mean_free_path_1e-16_ohm_m2": 12.7, "lowest_plasma_frequency_eV": 4.08, "highest_plasma_frequency_eV": 5.24, "resistivity_times_mean_free_path_along_best_axis_1e-16_ohm_m2": 11.3, "resistivity_times_mean_free_path_along_worst_axis_1e-16_ohm_m2": 17.2}, "structure": {"cell": {"a": 4.317, "c": 4.214}, "sites": [["Ac", "1a", 0, 0, 0], ["Ni", "1d", "1/3", "2/3", 0.5], ["Zn", "1f", "2/3", "1/3", 0.5]], "relaxed_in": "r²SCAN", "starting_structure": "a calculated one from the Open Quantum Materials Database"}, "ground_state": {"method": "r²SCAN", "program": "dft", "energy_above_hull_meV_per_atom": 32, "magnetic_order": "none"}, "notes_on_the_results": {"notes": ["The plasma frequency is 5.24 eV in the ab plane and 4.08 along c, with a root mean square of 4.89. On their own k-mesh, these sums have 0.57 states per eV and atom at the Fermi level.", "The resistivity times λ is 11.3 × 10⁻¹⁶ Ω m² in the ab plane and 17.2 along c, with a harmonic mean of 12.7.", "The remaining notes are on the crystal's structure and ground state.", "The crystal lies 32 meV per atom above another structure of this formula, one built by analogy with a form of AcNiIn, in space group C2/m."]}, "run_times": {"this_property": ["r²SCAN single point with band energies, 3 runs (3 atoms, 810 k-points): from 27 s (bands at 96 k-points) to 41 s (bands at 320 k-points) on 4 vCPUs (Intel Xeon), summing to 1.8 min.", "BoltzTraP2, band interpolation and Boltzmann transport, 2 runs (3 atoms, 3 bands): 7 s (243 irreducible k-points) and 8 s (96 irreducible k-points) on 4 vCPUs (AMD EPYC).", "Together these used 8.1 vCPU-minutes."]}}